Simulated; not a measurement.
{"formula": "C14H20AuNS", "space_group": "P-1", "property": "Bader charges", "method": {"name": "r²SCAN+rVV10, with Bader's analysis of the density", "program": "our DFT code", "known_error": "In our tests on over 100 crystals, our DFT code's and VASP's mean charges of an element differed by 0.01 e in the median, and by about 0.3 e at most, in perchlorates, where our DFT code's match a calculation with all the electrons."}, "notes": ["Sites are numbered by element in the order of the structure's list, and are given only where an element's atoms differ by 0.05 e or more.", "A Bader charge is not an oxidation state: in a salt it's usually smaller, and in an alloy it also counts how the atoms share the space.", "Our own script averages the atoms' charges, and gives any maximum of the density on a bond between two like atoms of a non-metal or metalloid to those atoms.", "The values leave out spin–orbit coupling.", "The remaining notes are on the crystal's structure and ground state.", "In a crystal of molecules, the gap in r²SCAN+rVV10 was typically 35 to 45% narrower than by G₀W₀ in our tests."], "values": {"mean_charges_e": {"N": -1.5, "H": 0.02, "Au": 0.24, "C": 0.08, "S": -0.23}, "charges_of_unlike_sites_e": {"H1": 0.0, "H2": 0.06, "H3": 0.05, "H4": 0.0, "H5": 0.01, "H6": -0.01, "H7": 0.06, "H8": -0.01, "H9": 0.03, "H10": 0.04, "H11": 0.01, "H12": 0.04, "H13": 0.0, "H14": -0.01, "H15": 0.0, "H16": -0.01, "H17": 0.08, "H18": 0.1, "H19": 0.01, "H20": -0.02, "C1": 0.98, "C2": -0.04, "C3": -0.02, "C4": -0.03, "C5": 0.03, "C6": -0.04, "C7": 0.02, "C8": -0.03, "C9": 0.04, "C10": 0.37, "C11": -0.05, "C12": 0.02, "C13": -0.18, "C14": 0.03}, "mean_basin_volumes_Å3": {"N": 17.0, "H": 6.6, "Au": 29.5, "C": 9.6, "S": 26.0}}, "structure": {"cell": {"a": 5.314, "b": 7.352, "c": 18.494, "alpha": 86.93, "beta": 86.68, "gamma": 70.12}, "sites": [["N", "2i", 0.2192, 0.1813, 0.0589], ["H", "2i", -0.025, 0.3085, 0.444], ["H", "2i", 0.0855, 0.0911, 0.6927], ["H", "2i", 0.059, 0.8057, 0.1827], ["H", "2i", 0.07, 0.311, 0.5333], ["H", "2i", 0.095, 0.1809, 0.1979], ["H", "2i", 0.1485, 0.209, 0.3299], ["H", "2i", 0.1448, 0.4899, 0.7464], ["H", "2i", 0.1735, 0.0917, 0.4874], ["H", "2i", 0.202, 0.3806, 0.1763], ["H", "2i", 0.2351, 0.817, 0.4054], ["H", "2i", 0.2593, 0.4081, 0.3125], ["H", "2i", 0.2912, 0.3885, 0.6221], ["H", "2i", 0.3511, 0.4405, 0.4447], ["H", "2i", 0.3014, 0.7859, 0.6329], ["H", "2i", 0.3633, 0.794, 0.7661], ["H", "2i", 0.4318, 0.9721, 0.6091], ["H", "2i", 0.4297, 0.8157, 0.9031], ["H", "2i", 0.4863, 0.9729, 0.12], ["H", "2i", 0.4673, 0.9961, 0.7465], ["H", "2i", 0.4566, 0.7648, 0.5061], ["Au", "2i", 0.2506, 0.6748, 0.0458], ["C", "2i", 0.0446, 0.2366, 0.0197], ["C", "2i", 0.121, 0.8219, 0.2957], ["C", "2i", 0.139, 0.247, 0.4807], ["C", "2i", 0.2024, 0.764, 0.2253], ["C", "2i", 0.2715, 0.2233, 0.1851], ["C", "2i", 0.301, 0.7691, 0.351], ["C", "2i", 0.3275, 0.2498, 0.3185], ["C", "2i", 0.3515, 0.403, 0.7347], ["C", "2i", 0.3929, 0.2844, 0.4525], ["C", "2i", 0.4066, 0.1312, 0.1146], ["C", "2i", 0.4347, 0.3449, 0.6646], ["C", "2i", 0.4611, 0.1621, 0.2472], ["C", "2i", 0.4689, 0.6519, 0.209], ["C", "2i", 0.4876, 0.8147, 0.6181], ["S", "2i", 0.3995, 0.4225, 0.8786]], "relaxed_in": "r²SCAN+rVV10", "starting_structure": "a measured one from the Crystallography Open Database"}, "ground_state": {"method": "r²SCAN+rVV10", "program": "our DFT code", "energy_above_hull_meV_per_atom": 134, "magnetic_order": "none"}, "notes_on_the_results": {"notes": ["The remaining notes are on the crystal's structure and ground state.", "Its volume ends 6% smaller than in the measured structure from which it began. The calculation leaves out thermal and zero-point expansion."]}, "run_times": {"this_property": ["Our DFT code, r²SCAN+rVV10 single point with Bader charges (74 atoms, 60 k-points): 64 s on 16 vCPUs (Intel Xeon)."]}}